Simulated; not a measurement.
{"property": "energy of a planar fault", "host": "ZnTe", "host_structure": "zinc-blende", "fault": "antiphase boundary on (1 1 0)", "series": ["The antiphase boundary on (1 1 0) in zinc-blende crystals", "Planar faults in zinc-blende ZnTe"], "definition": "The energy is the excess over the perfect crystal, for each unit of the fault's area. The two elements change places across the boundary, so that as built like atoms bond, as many of each. As it relaxed, its two sides moved 0.5 Å sideways from the ideal structure's.", "method": "r²SCAN, with plane waves and PAW, in a periodic cell of 56 atoms with no vacuum, and two boundaries in its 61 Å. The learned potential PET-MAD relaxed 4 shaken starts, and 4 in cells doubled in the plane. r²SCAN relaxed the ideal structure, the potential's lowest, the form that it took with added electrons and a shake of the best, with the atoms and the cell's third vector free. No atom was added or removed. The plane waves faded out smoothly about a cutoff of 360 eV, with Gaussian smearing of 0.01 eV, and energies are taken to zero width. It was relaxed on 6×5×1 k-points, and its energy is on 11×8×1. The DFT code's search for lower electronic states ran on each final structure, and included magnetic ones. HSE06, PBEsol and LDA repeated it as single points on r²SCAN's structures, at 300, 300 and 300 eV. The structures were scaled by 0.992 for PBEsol and 0.981 for LDA, which brings the pure host to that functional's own volume. HSE06 took the coarser mesh, and its energies add r²SCAN's change from that to the finer one. TASK gave band edges alone. There is no spin–orbit coupling, and no vibration or temperature. Neighbours are listed out to 3.23 Å, or to 1.22 times the nearest one's distance if that is more.", "known_errors": "Boundaries of this sort haven't been checked against measurements. Cells half as long again moved 14 faults' energies by 1.2 mJ/m² (0.5%) on average, and at most by 9 (2.5%). A search with about three times the starts changed none of 19 boundaries drawn at random.", "fault_energy_mJ_per_m2": {"r2SCAN": 1190, "HSE06": 1243, "PBEsol": 1084, "LDA": 1121}, "agreement": "The methods agree on the sign. They span 159, or 14% of their mean size.", "band_edges": {"about": "These are one-electron levels of the repeated cell, with no exciton. Each shift is from the perfect crystal's edge, aligned by the atoms' potentials midway between faults, and a narrowing over the gap means that the bands overlap. r²SCAN looked for the edges at the crystal's valleys and along lines of the plane's zone, and the other functionals took its best k-points, which are in the cell's first two reciprocal vectors. A share is a level's within 4 Å of a fault's middle, where 29% of the atoms lie. A level that the fault binds weakly or repels depends on the faults' spacing. A shift away from the gap comes from the repetition, and a lone fault has none. Against 12 measured falls of an exciton's energy at stacking faults, HSE06's narrowing had a median error of 23% (0.03 eV). It was within 15% for six of seven faults in 4H-SiC and 78% too large for the (4,1) fault, and 31 to 52% too small in GaN, ZnO and GaAs. Other boundaries' levels weren't checked. Cells half as long again moved five narrowings by 0.02 eV (14%) on average, and more than doubled 3C-SiC's, which is polar.", "HSE06": {"perfect_gap_eV": 2.238, "narrowing_eV": 1.087, "last_filled_level": {"shift_eV": 0.598, "share_near_a_fault": 0.69, "k_in_the_plane": [0.05, 0.0]}, "first_empty_level": {"shift_eV": -0.49, "share_near_a_fault": 0.68, "k_in_the_plane": [0.0, 0.0]}}, "r2SCAN": {"perfect_gap_eV": 1.797, "narrowing_eV": 1.038, "last_filled_level": {"shift_eV": 0.54, "share_near_a_fault": 0.67, "k_in_the_plane": [0.05, 0.0]}, "first_empty_level": {"shift_eV": -0.498, "share_near_a_fault": 0.68, "k_in_the_plane": [0.0, 0.0]}}, "TASK": {"perfect_gap_eV": 2.664, "narrowing_eV": 1.602, "last_filled_level": {"shift_eV": 0.679, "share_near_a_fault": 0.72, "k_in_the_plane": [0.0, 0.0]}, "first_empty_level": {"shift_eV": -0.923, "share_near_a_fault": 0.81, "k_in_the_plane": [0.0, 0.0]}}, "agreement_on_the_narrowing": "The methods agree on the sign. They span 0.564, or 45% of their mean size."}, "at_the_fault_r2SCAN": {"energy_for_each_cell_of_the_plane_meV": 1963.4, "area_of_that_cell_ang2": 26.43, "on_the_coarser_mesh_mJ_per_m2": 1190, "expansion_along_the_normal_ang": 0.132, "nearest_inequivalent_atoms": [{"element": "Zn", "height_ang": -5.49, "neighbours_ang": "1 Te at 2.630, 1 Te at 2.640, 2 Te at 2.649", "bader_charge_e": 0.6}, {"element": "Te", "height_ang": -5.44, "neighbours_ang": "2 Zn at 2.649, 1 Zn at 2.655, 1 Zn at 2.665", "bader_charge_e": -0.6}, {"element": "Te", "height_ang": -3.33, "neighbours_ang": "3 Zn at 2.632, 1 Zn at 2.693", "bader_charge_e": -0.61}, {"element": "Zn", "height_ang": -3.3, "neighbours_ang": "2 Te at 2.633, 1 Te at 2.665, 1 Te at 2.701", "bader_charge_e": 0.6}, {"element": "Te", "height_ang": -1.24, "neighbours_ang": "1 Zn at 2.701, 2 Zn at 2.751, 1 Te at 2.806", "bader_charge_e": -0.32}, {"element": "Zn", "height_ang": -0.92, "neighbours_ang": "1 Zn at 2.337, 1 Te at 2.693, 2 Te at 2.751", "bader_charge_e": 0.33}]}, "starts_on_the_coarser_mesh_r2SCAN": [{"start": "the ideal structure", "atoms": 56, "energy_mJ_per_m2": 1190, "sideways_move_from_the_ideal_ang": 0.52, "ended": "as the one given"}, {"start": "the potential's lowest", "atoms": 56, "energy_mJ_per_m2": 1190, "sideways_move_from_the_ideal_ang": 0.52}, {"start": "the form that it took with added electrons", "atoms": 56, "energy_mJ_per_m2": 1190, "sideways_move_from_the_ideal_ang": 0.52}, {"start": "a shake of the best", "atoms": 56, "energy_mJ_per_m2": 1190, "sideways_move_from_the_ideal_ang": 0.52}], "perfect_crystal_r2SCAN": {"space_group": "F-43m (216)", "unstrained_cell_to_which_the_indices_refer": {"a_ang": 6.114, "b_ang": 6.114, "c_ang": 6.114, "alpha": 90.0, "beta": 90.0, "gamma": 90.0}, "bulk_modulus_at_fixed_shape_and_sites_GPa": 50, "unstrained_gap_eV": 1.8, "atoms": [{"element": "Zn", "neighbours_ang": "4 Te at 2.648", "bader_charge_e": 0.61}, {"element": "Te", "neighbours_ang": "4 Zn at 2.648", "bader_charge_e": -0.61}]}, "structure_r2SCAN": {"space_group": "Pnnm (58)", "cell_ang": [[4.323, 0.0, 0.0], [0.0, 6.114, 0.0], [0.0, 0.0, 60.793]], "atoms_ang": ["Zn 2.162 3.316 0.942", "Te 0.000 4.845 0.954", "Zn 0.000 0.258 3.118", "Te 2.162 1.787 3.103", "Zn 2.162 3.316 5.261", "Te 0.000 4.845 5.283", "Zn 0.000 0.260 7.451", "Te 2.162 1.787 7.418", "Zn 2.162 3.314 9.572", "Te 0.000 4.845 9.622", "Zn 0.000 0.314 11.765", "Te 2.162 1.816 11.734", "Zn 2.162 3.014 14.146", "Te 0.000 4.686 13.830", "Te 0.000 -0.101 16.302", "Zn 2.162 1.572 15.985", "Te 2.162 2.769 18.398", "Zn 0.000 4.272 18.367", "Te 0.000 -0.259 20.510", "Zn 2.162 1.271 20.560", "Te 2.162 2.799 22.714", "Zn 0.000 4.326 22.681", "Te 0.000 -0.260 24.849", "Zn 2.162 1.269 24.871", "Te 2.162 2.799 27.028", "Zn 0.000 4.327 27.014", "Te 0.000 -0.259 29.178", "Zn 2.162 1.270 29.189", "Te 2.162 2.798 31.351", "Zn 0.000 4.327 31.339", "Te 0.000 -0.258 33.500", "Zn 2.162 1.270 33.515", "Te 2.162 2.798 35.679", "Zn 0.000 4.327 35.657", "Te 0.000 -0.258 37.815", "Zn 2.162 1.269 37.848", "Te 2.162 2.798 40.019", "Zn 0.000 4.329 39.968", "Te 0.000 -0.288 42.131", "Zn 2.162 1.214 42.162", "Te 2.162 2.956 44.227", "Zn 0.000 4.629 44.543", "Zn 0.000 -0.043 46.382", "Te 2.162 1.629 46.698", "Zn 2.162 3.371 48.763", "Te 0.000 4.874 48.794", "Zn 0.000 0.257 50.957", "Te 2.162 1.788 50.906", "Zn 2.162 3.317 53.077", "Te 0.000 4.844 53.110", "Zn 0.000 0.259 55.268", "Te 2.162 1.788 55.246", "Zn 2.162 3.315 57.410", "Te 0.000 4.844 57.425", "Zn 0.000 0.259 59.586", "Te 2.162 1.788 59.574"]}, "notes_on_the_results": {"doubts": ["This boundary is only metastable. In the neutral, unstrained crystal its r²SCAN energy exceeds that of two free faces on its plane."]}, "run_times": ["r²SCAN relaxation of the perfect crystal, in the DFT code (2 atoms): 9 s on 8 vCPUs (AMD EPYC).", "a search of a boundary's structures on the learned potential PET-MAD (56 atoms): 42 s on 16 vCPUs (AMD EPYC).", "r²SCAN relaxation of a fault, with single points of it and of the perfect crystal, in the DFT code, 2 runs (56 atoms): 998 to 2,103 s each on 16 vCPUs (AMD EPYC, Intel Xeon).", "r²SCAN relaxation of a fault under its strain or carriers, with single points of it and of the perfect crystal, in the DFT code, in which at least one calculation stopped for want of memory (56 atoms): 6,294 s on 16 vCPUs (Intel Xeon).", "HSE06 single points on r²SCAN's structures, in the DFT code (56 atoms): 1,731 s on 16 vCPUs (AMD EPYC 9755).", "PBEsol search for the perfect crystal's volume, in the DFT code (2 atoms): 5 s on 8 vCPUs (AMD EPYC).", "PBEsol single points on r²SCAN's structures, in the DFT code (56 atoms): 284 s on 16 vCPUs (AMD EPYC 9755).", "LDA search for the perfect crystal's volume, in the DFT code (2 atoms): 3 s on 8 vCPUs (AMD EPYC).", "LDA single points on r²SCAN's structures, in the DFT code (56 atoms): 264 s on 16 vCPUs (AMD EPYC 9755).", "TASK single points on r²SCAN's structures, in the DFT code (56 atoms): 24 s on one H100."]}